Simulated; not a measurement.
{"formula": "CsSb2O4(PO4)", "space_group": "C2/m", "property": "orbital make-up of the electronic states", "method": {"name": "r²SCAN, with Löwdin's projections of the states", "program": "our DFT code", "known_error": "In our tests on 61 crystals, our DFT code and VASP agreed within 0.05 eV on a centre and 1 point on a share nine times in ten, but another choice of orbitals often changes a share by 10 to 60% of itself, and typically moves a centre by 0.1 eV, or by 0.3 for an early metal's d and 0.7 for a metal's p."}, "notes": ["Our DFT code projects the states on free atoms' orbitals, made orthogonal by Löwdin's method, and our own script averages over energy, so counts and shares are approximate.", "A shell's centre is the mean energy of the middle 80% of its filled states, over all its element's atoms, and its marks are the means around their 10% and 90% points. Its count includes its share of the bonds, so a formally empty shell has one too.", "What a shell has below the lowest energy that is counted, as in the 2s bands of N, O and F, is left out, so its count can be short.", "Energies are from the valence-band top, and states are counted down to −12 eV, or −17 for Cs 5p and Sb 5s. A shell may have gaps between its marks, so its centre is a mean and needn't be a level. Weight in a distant band can pull a mark far out, and the centre too.", "The shares of the highest filled and the lowest empty state are means over any states that are degenerate with them. Those within 0.3 eV can differ, since a flatter band nearby can outweigh that state.", "The rest of the states lies in shells that aren't named, such as most elements' outer s, or in no orbital, as between the atoms. Most metals' empty p shells aren't projected on, so their neighbours' counts and shares take in part of that weight.", "The empty d shell of Cs isn't projected on, so the other atoms' shares take in part of that weight.", "These states are calculated without spin–orbit coupling, which would split Cs 5p and Sb 5p.", "The remaining notes are on the crystal's structure and ground state.", "The gap in r²SCAN is typically 20 to 30% too narrow, by our tests."], "structure": {"cell": {"a": 18.278, "b": 7.196, "c": 13.759, "beta": 120.42}, "sites": [["Cs", "4i", 0.1115, 0, 0.4276], ["Cs", "4i", 0.1364, 0, 0.9146], ["Sb", "4i", 0.3732, 0, 0.2295], ["Sb", "4i", 0.451, 0, 0.7363], ["Sb", "8j", 0.2057, 0.2511, 0.2307], ["P", "4i", 0.3413, 0, 0.4375], ["P", "4i", 0.3928, 0, 0.0038], ["O", "4i", 0.161, 0, 0.1897], ["O", "4i", 0.2478, 0, 0.7251], ["O", "4i", 0.338, 0, 0.0601], ["O", "4i", 0.39, 0, 0.5644], ["O", "4i", 0.4038, 0, 0.3936], ["O", "4i", 0.4872, 0, 0.0928], ["O", "8j", 0.0351, 0.3217, 0.7401], ["O", "8j", 0.1188, 0.2943, 0.2705], ["O", "8j", 0.127, 0.3233, 0.068], ["O", "8j", 0.2065, 0.2973, 0.808], ["O", "8j", 0.2153, 0.3245, 0.6042]], "relaxed_in": "r²SCAN", "starting_structure": "a measured one from the Crystallography Open Database"}, "values": {"filled_shells": {"Cs 5p": {"electrons_per_atom": 6.0, "centre_eV": -5.73, "lower_mark_eV": -6.0, "upper_mark_eV": -4.7}, "Sb 5s": {"electrons_per_atom": 0.7, "centre_eV": -8.37, "lower_mark_eV": -9.9, "upper_mark_eV": -4.5}, "Sb 5p": {"electrons_per_atom": 1.1, "centre_eV": -4.99, "lower_mark_eV": -8.0, "upper_mark_eV": -2.2}, "P 3p": {"electrons_per_atom": 1.1, "centre_eV": -5.62, "lower_mark_eV": -7.7, "upper_mark_eV": -3.0}, "O 2p": {"electrons_per_atom": 5.1, "centre_eV": -2.53, "lower_mark_eV": -6.8, "upper_mark_eV": -0.5}}, "shares_within_0.3_eV_of_the_valence_band_top_percent": {"O 2p": 97, "the rest": 2}, "shares_within_0.3_eV_of_the_conduction_band_bottom_percent": {"Sb 5s": 41, "O 2p": 26, "P 3p": 1, "Sb 5p": 1, "the rest": 31}, "shares_of_the_highest_filled_state_percent": {"O 2p": 98, "Sb 5p": 1, "the rest": 2}, "shares_of_the_lowest_empty_state_percent": {"Sb 5s": 41, "O 2p": 24, "P 3p": 1, "the rest": 34}}, "ground_state": {"method": "r²SCAN", "program": "our DFT code", "energy_above_hull_meV_per_atom": 0, "magnetic_order": "none"}, "notes_on_the_results": {"notes": ["The highest energy at which Cs 5p holds most of the states is −5.54 eV, with no empty range between that and the next filled states."]}, "run_times": {"this_property": ["Our DFT code, r²SCAN single point with density of states (48 atoms, 4×4×4 k-mesh, 9×9×9 k-mesh for the density of states): 21 min on 16 vCPUs (AMD EPYC)."]}}